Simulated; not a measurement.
{"formula": "Ca2InGaSe5", "space_group": "Cmc2_1", "property": "relaxed structure and formation energy", "method": {"name": "r²SCAN+rVV10", "program": "dft"}, "notes": ["The hull is built from a list of measured and predicted phases of these elements, in the same method. Most of those were relaxed by a learned potential and then loosely by DFT, which in a few left the potential's cell as it was.", "A label such as Ca1 counts that element's sites, in the structure's order.", "The formation energy is relative to fcc Ca, fcc In, α-Ga and trigonal Se.", "Our list of phases has no other structure of this formula, so none was compared.", "The gap in r²SCAN+rVV10 is typically 20 to 30% too narrow, by our tests."], "structure": {"cell": {"a": 3.926, "b": 18.263, "c": 12.232}, "sites": [["Ca", "4a", 0, 0.1097, 0], ["Ca", "4a", 0, 0.1207, 0.3634], ["In", "4a", 0, 0.2196, 0.6434], ["Ga", "4a", 0, 0.4396, 0.23], ["Se", "4a", 0, 0.0448, 0.6165], ["Se", "4a", 0, 0.2817, 0.9905], ["Se", "4a", 0, 0.314, 0.2956], ["Se", "4a", 0, 0.3616, 0.6758], ["Se", "4a", 0, 0.4994, 0.3999]], "relaxed_in": "r²SCAN+rVV10", "before_relaxation": {"source": "a calculated one from the Alexandria database", "space_group": "Cmc2_1", "cell": {"a": 3.969, "b": 18.728, "c": 12.299}, "sites": [["Ca", "4a", 0, 0.1077, 0], ["Ca", "4a", 0, 0.1176, 0.3644], ["In", "4a", 0, 0.2239, 0.639], ["Ga", "4a", 0, 0.4376, 0.2218], ["Se", "4a", 0, 0.044, 0.6075], ["Se", "4a", 0, 0.2791, 0.9839], ["Se", "4a", 0, 0.314, 0.2884], ["Se", "4a", 0, 0.3633, 0.6749], ["Se", "4a", 0, 0.497, 0.3938]]}}, "values": {"formation_energy_eV_per_atom": -1.387, "energy_above_hull_meV_per_atom": 37, "cohesive_energy_eV_per_atom": 4.01, "band_gap_eV": 1.58, "gap_is_direct": false, "least_direct_gap_eV": 1.71, "density_g_per_cm3": 4.99, "volume_Å3_per_atom": 24.36, "magnetic_order": "none", "dimensions_of_bonding": 3, "is_polar": true, "nearest_neighbours_Å": {"Ga–Se": 2.35, "In–Se": 2.62, "Ca–Se": 2.96}, "neighbours": {"Ca1 and Ca2": "8 Se at 2.96 to 3.63 Å [more Se from 4.27 Å]", "In": "6 Se (5 at 2.62 to 2.77 and 1 at 3.21 Å)", "Ga": "4 Se (1 at 2.35, 2 at 2.42 and 1 at 2.43 Å) [GaSe₄ tetrahedron, angles 98 to 117°]", "Se1": "2 Ga at 2.42 Å (108° apart), 2 Ca at 3.16 and 3.39 Å and 1 In at 3.21 Å", "Se2": "2 In at 2.71 Å (93° apart) and 3 Ca (2 at 3.07 and 1 at 3.14 Å)", "Se3": "1 Ga at 2.43 Å, 2 In at 2.77 Å and 3 Ca (2 at 3.47 and 1 at 3.63 Å)", "Se4": "1 In at 2.62 Å and 4 Ca (2 at 2.96 and 2 at 3.04 Å)", "Se5": "1 Ga at 2.35 Å and 4 Ca (2 at 2.99 and 2 at 3.05 Å)"}, "shortest_distances_of_other_pairs_Å": {"In–Ga": 3.67, "Ca–In": 3.87, "Ca–Ca": 3.93, "In–In": 3.93, "Ga–Ga": 3.93, "Ca–Ga": 3.95}, "lowest_mixture_of_other_formulas": [{"formula": "InGaSe3", "space_group": "P6_1", "share_of_atoms": 0.556, "formation_energy_eV_per_atom": -0.694, "structure_is_from": "the Materials Project"}, {"formula": "CaSe", "space_group": "Fm-3m", "share_of_atoms": 0.444, "formation_energy_eV_per_atom": -2.337, "structure_is_from": "the Materials Project"}], "energy_above_that_mixture_meV_per_atom": 37}, "notes_on_the_results": {"notes": ["DFT reaches this structure both by itself and after a learned potential has taken the relaxation's first steps. No distortion of lower symmetry was looked for, except any that an order of spins or orbitals brings, so the crystal may be unstable against one.", "Through its 8 Se, Ca1 shares faces with 3 Ca, edges with 3 Ca, 3 In and 2 Ga, and corners with 4 Ca, 3 In and 2 Ga. Through its 8 Se, Ca2 shares faces with 3 Ca and 1 In, edges with 3 Ca and 2 In, and corners with 4 Ca, 2 In and 5 Ga. Through its 6 Se, In shares a face with 1 Ca, edges with 5 Ca, 2 In and 2 Ga, and corners with 5 Ca. Through its 4 Se, Ga shares edges with 2 Ca and 2 In, and corners with 7 Ca and 2 Ga (Ga–Se–Ga 108°).", "No moments survive from a start with parallel spins.", "The band gap is indirect, from Γ to the zone-boundary point k = (0, 1, 0). The least direct gap lies at the zone-boundary point k = (0, 1, 0). Here k is in the reciprocal axes of the conventional cell."], "on_the_method": {"known_error": "On compounds with a large volume per atom in our tests, it missed measured formation enthalpies by 0.06 eV per atom and volumes by 1.7% on average. Its competing phases and elements may have used any of our builds. Put on one zero, their energies agreed within 0.13 meV per atom in nine of ten, but about one magnetic run in fifty ended in another state."}}, "run_times": {"relaxation_and_ground_state": ["The learned potential PET-MAD, first guess at the structure, which DFT may not use (18 atoms): 15 s on 4 vCPUs (AMD EPYC).", "r²SCAN+rVV10 single point, 2 runs (18 atoms, spin-polarised): 32 s (20 k-points) and 38 s (24 k-points) on 4 vCPUs (AMD EPYC).", "r²SCAN+rVV10 single point (18 atoms, 80 k-points): 17 s on 16 vCPUs (AMD EPYC).", "r²SCAN+rVV10 relaxation, 2 runs (18 atoms): 18 s (20 k-points, 7 steps) and 29 s (24 k-points, 9 steps) on 16 vCPUs (AMD EPYC).", "r²SCAN+rVV10 single point with band energies (18 atoms, 24 k-points, bands at 48 k-points): 20 s on 16 vCPUs (AMD EPYC).", "r²SCAN+rVV10 single point with band energies (18 atoms, 24 k-points, bands at 8 k-points): 28 s on 4 vCPUs (AMD EPYC).", "Together these used 30 vCPU-minutes."]}}